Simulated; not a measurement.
{"formula": "Zr3TiO8", "space_group": "I-42m", "property": "surface energy and band edges", "of": {"face": "(0 0 1)", "terminations": ["2 O, with ZrTi at 0.96 Å beneath it as cut", "2 O, with 2 Zr at 0.97 Å beneath it as cut"]}, "method": {"name": "r²SCAN on a slab, with HSE06 for the band edges that are marked so", "program": "dft", "known_error": "In our tests on ten faces, ionisation energies were on average 0.4 eV off in HSE06 and 0.8 in r²SCAN, and up to 1.1 and 1.7 too low (MgO), and seven faces' affinities 0.3 and 0.4 eV off on average, and up to 0.9 and 1.2; the surface energy is untested."}, "notes": ["The band edges are the crystal's own, and leave out the face's states in the gap, which either side may hold.", "The cut breaks 23.6 Zr–O (2.21 to 2.44 Å) and 7.9 Ti–O (2.66 Å) bonds per nm², for the two new faces together.", "The slab's two sides differ, so its energy and stress are their means, and any pair of numbers is in the order of the terminations.", "The slab is bare and stoichiometric. A learned potential (PET-OMat) chose its cut and starting positions, from which r²SCAN relaxed it, with its middle held. A reconstruction may have been missed.", "The remaining notes are on the crystal's structure and ground state.", "In a wide-gap oxide of Ti, V, Nb, Ta, Mo or W, the gap in r²SCAN is typically 0 to 15% below the measured edge of absorption, by our tests."], "values": {"mean_surface_energy_J_per_m2": 1.29, "ionisation_energy_eV": [7.94, 7.96], "electron_affinity_eV": [4.06, 4.08], "ionisation_energy_hse06_eV": [8.67, 8.71], "electron_affinity_hse06_eV": [3.54, 3.58], "filled_surface_states_above_valence_top_eV": 0.42, "mean_tensile_surface_stress_averaged_over_directions_N_per_m": 2.7, "outer_atoms_move_out_from_slab_middle_A": [{"O": -0.05}, {"O": -0.02}]}, "structure": {"cell": {"a": 5.041, "c": 10.462}, "sites": [["Zr", "2a", 0, 0, 0], ["Zr", "4d", 0, 0.5, 0.25], ["Ti", "2b", 0, 0, 0.5], ["O", "8i", 0.2073, 0.2073, 0.1572], ["O", "8i", 0.2222, 0.2222, 0.4085]], "relaxed_in": "r²SCAN", "starting_structure": "a calculated one from the Materials Project", "slab": {"atoms": 36, "thickness_A": 15.7, "surface_cell": {"a": 5.04, "b": 5.04, "gamma": 90.0}}}, "ground_state": {"method": "r²SCAN", "program": "dft", "energy_above_hull_meV_per_atom": 22, "magnetic_order": "none"}, "run_times": {"this_property": ["The learned potential PET-OMat, first guess at the structure, which DFT may not use (12 atoms): 7 s on 4 vCPUs (Intel Xeon).", "The learned potential PET-OMat, screening and relaxations of candidate slabs, 3 runs (at most 128 atoms): from 2.4 min (1 face) to 7.1 min (12 faces) on 16 vCPUs, summing to 12 min.", "r²SCAN single point, 8 runs: from 9 s (12 atoms, 80 k-points) to 28 s (36 atoms, 16 k-points, cell with vacuum) on 4 vCPUs, summing to 2.2 min.", "r²SCAN single point, 6 runs (cell with vacuum): from 16 s (96 atoms, 2 k-points) to 78 s (144 atoms, 6 k-points) on 16 vCPUs (AMD EPYC), summing to 3.8 min.", "r²SCAN single point (96 atoms, 6 k-points, cell with vacuum): 4 s on one H100 GPU.", "r²SCAN relaxation in a fixed cell, 6 runs (cell with vacuum): from 12 s (24 atoms, 16 k-points, 5 steps) to 3.5 min (144 atoms, 6 k-points, 10 steps) on 16 vCPUs, summing to 6.0 min.", "r²SCAN single point with band energies, 3 runs (cell with vacuum): from 22 s (36 atoms, 16 k-points, bands at 24 k-points) to 3.8 min (144 atoms, 6 k-points, bands at 17 k-points) on 16 vCPUs (AMD EPYC), summing to 5.1 min.", "r²SCAN single point with band energies (12 atoms, 75 k-points, bands at 1 k-point): 6 s on 4 vCPUs (AMD EPYC).", "HSE06 single point with band energies (12 atoms, 75 k-points, bands at 6 k-points): 37 s on 16 vCPUs (Intel Xeon).", "HSE06 single point, 3 runs (cell with vacuum): from 68 s (24 atoms, 9 k-points) to 23 min (96 atoms, 2 k-points) on 16 vCPUs (AMD EPYC), summing to 29 min.", "Together these used 15 vCPU-hours and 4 s of an H100.", "These runs were for 3 cuts of its faces together."]}}